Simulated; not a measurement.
{"formula": "SrTeO3", "space_group": "P2_1/c", "property": "refractive index and optical absorption", "method": {"name": "r²SCAN by independent particles, moved to HSE06's gap, without excitons, local fields, phonons or spin–orbit coupling", "program": "dft", "known_error": "In our tests on 54 crystals with direct gaps over 1.2 eV, it missed the refractive index measured below the gap by 3% on average, while Abbe numbers were about a quarter too high, and absorption near the edge was often only half the measured."}, "notes": ["Local fields, which are strong in a molecule or a molecular ion, would lower the index most along its bonds, and can halve the birefringence. If p, d or f levels of Te form a band edge, spin–orbit coupling mixes them, which can brighten a weak or forbidden transition, though not one that parity forbids, and can shrink the spread between polarisations.", "Coordinates of k are in the reciprocal axes of the conventional cell.", "The remaining notes are on the crystal's structure and ground state.", "The gap in r²SCAN is typically 20 to 30% too narrow, by our tests."], "values": {"refractive_index_at_long_wavelengths": 1.89, "electronic_permittivity": 3.56, "refractive_index_at_589_nm": 1.93, "refractive_index_at_589_nm_by_polarisation": {"at 13° from a": 1.85, "along b": 1.94, "at 23° from c": 1.99}, "birefringence_at_long_wavelengths": 0.125, "birefringence_at_589_nm": 0.137, "abbe_number": 31, "onset_of_direct_absorption_at_1_per_μm_eV": 5.13, "onset_above_band_gap_eV": 0.14, "onset_of_direct_absorption_at_10_per_μm_eV": 5.31, "direct_absorption_at_589_nm_per_μm": 0, "efficiency_of_an_ideal_solar_cell_0.5_μm_thick_by_direct_absorption_percent": 0.0}, "structure": {"cell": {"a": 6.796, "b": 7.238, "c": 8.716, "beta": 126.73}, "sites": [["Sr", "4e", 0.139, 0.1286, 0.3695], ["Te", "4e", 0.372, 0.6689, 0.6048], ["O", "4e", 0.0881, 0.6839, 0.9799], ["O", "4e", 0.2221, 0.0297, 0.9368], ["O", "4e", 0.394, 0.5899, 0.8189]], "relaxed_in": "r²SCAN", "starting_structure": "a calculated one from the Materials Project"}, "ground_state": {"method": "r²SCAN", "program": "dft", "energy_above_hull_meV_per_atom": 0, "magnetic_order": "none"}, "notes_on_the_results": {"notes": ["Every transition is moved up by 0.84 eV, which makes the least direct gap 5.11 eV, as in HSE06. The band gap in HSE06 is 4.99 eV, and without phonons nothing is absorbed between the two.", "The transition across r²SCAN's least direct gap, at a point near k = (0, 0.21, 0), is weak: its Kane energy 2|p|²/m is 0.28 eV, as a mean over polarisations. The first transition at that point whose mean Kane energy is 1 eV or more lies 1.44 eV higher.", "Some polarisation reaches 1 per μm at 5.11 eV, and at 5.29 eV all of them do, a spread of 0.18 eV. The first polarisation lies along b and the last at 5° from a, 90° apart.", "Up to 12 eV, the mean ε₂, smoothed, has peaks of 5.1 at 6.6 eV, 3.6 at 9.6 eV and 4.2 at 10.7 eV.", "The onsets share the error of HSE06's gap. In our tests on crystals other than halides to which it gave 4 to 6 eV, HSE06 missed 14 measured band gaps by 0.4 eV on average, nearly always too narrow, and 28 edges of absorption by as much, either way."]}, "run_times": {"this_property": ["HSE06 single point with band energies (20 atoms, 20 k-points, bands at 4 k-points): 20 s on 16 vCPUs (AMD EPYC).", "r²SCAN single point with independent-particle optics, 2 runs (20 atoms, 48 k-points): 25 s (1 k-point for the optics, 58 empty bands) and 10 min (89 empty bands) on 4 vCPUs (AMD EPYC).", "Together these used 49 vCPU-minutes."]}}